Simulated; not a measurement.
{"material": "amorphous Ho₀.₆Ge₀.₄O₁.₇ on 4H-SiC", "family": "amorphous insulators on GaN and silicon carbide", "design": {"channel": "4H-SiC", "host": "Ho", "guest": "Ge", "share": 0.4, "nitrogen": 0}, "what": "one periodic stack of amorphous Ho₀.₆Ge₀.₄O₁.₇ and 4H-SiC(0001), with two interfaces", "formula": "Ho22C120Ge15H24O75Si120", "method": "Quenched from the melt with the learned potential PET-MAD, and partly relaxed in r²SCAN (our DFT code) with the channel's inner planes held. The barriers use this stack's line-up, HSE06 edges for the channel, and dielectric-dependent PBE0 edges for the vibrating glass. The channel is two mirrored halves, whose backs are capped with hydrogen and face each other across a gap.", "check_against_measurements": {"summary": "Barriers for holes were compared with 18 photoemission values from three groups, mostly of simple oxides on GaN. A change of insulator within one group's values was 0.63 eV off, against 1.03 eV for predicting no change, but among the metal oxides alone it was hardly better than predicting no change. Barriers for electrons failed the same check (1.6 eV off, no better than no change), and oxynitrides, the interface's own dipole and the other properties are unchecked.", "properties": {"barrier for holes": {"bar": "missed, with an error in a change of 0.63 eV, where 0.5 was allowed and predicting no change gives 1.03", "least_change_taken_as_resolved": "0.65 eV"}}, "failed": {"barrier for electrons": "an error in a change of 1.63 eV, against a bar of 0.50 and 1.60 for predicting no change"}}, "known_limit": "Against 12 measured cases on GaN and SiC, ten of this method's conduction edges were within about 0.8 eV, as often high as low. MgO's was about 3 eV too low, and that of an oxide of Al and Ti 1.5 eV too high. So a change in the barrier for electrons between insulators was no better than predicting none. Where our DFT code holds a lanthanide's 4f shell in the core, it uses pslibrary's PAW files with an added f projector. That projector was set by agreement with VASP, so a repeat in VASP isn't wholly independent.", "caveats": ["The learned potential treated Ho as Y. DFT has Ho with its 4f shell in the core, so the edges leave out any 4f levels.", "By our own rule, a cell is partly crystallised if its cations' strongest Bragg peak is over half a perfect crystal's. Glassy ones have 0.15 to 0.4 of it, and some lie between.", "The hybrid's gaps of these glasses can miss those of real films by about 2 eV either way. Silica's is 9.9 eV against a measured 8.9 (Afanas'ev and Stesmans, 2000), and MgO's barriers on GaN are 2.3 eV for holes and 0.1 for electrons, against a measured 1.2 and 2.8 (Supardan and colleagues, 2019)."], "quench_ps": 13.8, "partly_crystallised": false, "strongest_bragg_peak_of_the_cations": 0.266, "barriers_ev": {"electrons": -0.624, "holes": 3.142}, "r2scan_gap_at_one_k_point_ev": 1.904, "largest_force_left_ev_angstrom": 0.251, "structure_from_learned_potential": {"lattice_angstrom": [[9.228, 5.328, 0.0], [-9.228, 5.328, 0.0], [0.0, 0.0, 45.741]], "sites_fractional": [["Si", 0.9963, 0.5009, 0.6007], ["Si", 0.1663, 0.8389, 0.5988], ["Si", 0.9952, 0.998, 0.5987], ["Si", 0.1619, 0.3311, 0.5998], ["Si", 0.3267, 0.668, 0.6002], ["Si", 0.3323, 0.1683, 0.5989], ["Si", 0.4995, 0.5023, 0.5981], ["Si", 0.6625, 0.8303, 0.5998], ["Si", 0.4988, 0.9986, 0.6003], ["Si", 0.6641, 0.3356, 0.5984], ["Si", 0.8348, 0.6699, 0.5989], ["Si", 0.8291, 0.1679, 0.6011], ["C", 0.1623, 0.668, 0.5857], ["C", 0.3346, 0.0032, 0.5856], ["C", 0.1638, 0.1659, 0.5859], ["C", 0.3294, 0.5002, 0.5863], ["C", 0.4962, 0.8316, 0.5859], ["C", 0.4974, 0.3343, 0.5849], ["C", 0.6665, 0.6673, 0.5849], ["C", 0.8297, 0.0013, 0.5864], ["C", 0.6648, 0.1675, 0.586], ["C", 0.8319, 0.5009, 0.5855], ["C", 0.9991, 0.8358, 0.5848], ["C", 0.9966, 0.3333, 0.5866], ["Si", 0.1658, 0.6667, 0.5445], ["Si", 0.3339, 0.0006, 0.5443], ["Si", 0.1662, 0.1665, 0.5443], ["Si", 0.3324, 0.5003, 0.5446], ["Si", 0.499, 0.8328, 0.5446], ["Si", 0.4996, 0.3333, 0.5439], ["Si", 0.6667, 0.6669, 0.5441], ["Si", 0.8324, 0.0004, 0.5446], ["Si", 0.6666, 0.1666, 0.5446], ["Si", 0.8334, 0.5002, 0.5443], ["Si", 0.9997, 0.8337, 0.5439], ["Si", 0.9991, 0.3333, 0.5448], ["C", 0.1667, 0.5, 0.5304], ["C", 0.3333, 0.8333, 0.5304], ["C", 0.1667, 1.0, 0.5304], ["C", 0.3333, 0.3333, 0.5304], ["C", 0.5, 0.6667, 0.5304], ["C", 0.5, 0.1667, 0.5304], ["C", 0.6667, 0.5, 0.5304], ["C", 0.8333, 0.8333, 0.5304], ["C", 0.6667, 1.0, 0.5304], ["C", 0.8333, 0.3333, 0.5304], ["C", 0.0, 0.6667, 0.5304], ["C", 0.0, 0.1667, 0.5304], ["Si", 0.1667, 0.5, 0.489], ["Si", 0.3333, 0.8333, 0.489], ["Si", 0.1667, 1.0, 0.489], ["Si", 0.3333, 0.3333, 0.489], ["Si", 0.5, 0.6667, 0.489], ["Si", 0.5, 0.1667, 0.489], ["Si", 0.6667, 0.5, 0.489], ["Si", 0.8333, 0.8333, 0.489], ["Si", 0.6667, 1.0, 0.489], ["Si", 0.8333, 0.3333, 0.489], ["Si", 0.0, 0.6667, 0.489], ["Si", 0.0, 0.1667, 0.489], ["C", 0.1667, 0.6667, 0.4752], ["C", 0.3333, 0.0, 0.4752], ["C", 0.1667, 0.1667, 0.4752], ["C", 0.3333, 0.5, 0.4752], ["C", 0.5, 0.8333, 0.4752], ["C", 0.5, 0.3333, 0.4752], ["C", 0.6667, 0.6667, 0.4752], ["C", 0.8333, 0.0, 0.4752], ["C", 0.6667, 0.1667, 0.4752], ["C", 0.8333, 0.5, 0.4752], ["C", 0.0, 0.8333, 0.4752], ["C", 0.0, 0.3333, 0.4752], ["Si", 0.1667, 0.6667, 0.434], ["Si", 0.3333, 0.0, 0.434], ["Si", 0.1667, 0.1667, 0.434], ["Si", 0.3333, 0.5, 0.434], ["Si", 0.5, 0.8333, 0.434], ["Si", 0.5, 0.3333, 0.434], ["Si", 0.6667, 0.6667, 0.434], ["Si", 0.8333, 0.0, 0.434], ["Si", 0.6667, 0.1667, 0.434], ["Si", 0.8333, 0.5, 0.434], ["Si", 0.0, 0.8333, 0.434], ["Si", 0.0, 0.3333, 0.434], ["C", 1.0, 0.5, 0.4203], ["C", 0.1667, 0.8333, 0.4203], ["C", 0.0, 0.0, 0.4203], ["C", 0.1667, 0.3333, 0.4203], ["C", 0.3333, 0.6667, 0.4203], ["C", 0.3333, 0.1667, 0.4203], ["C", 0.5, 0.5, 0.4203], ["C", 0.6667, 0.8333, 0.4203], ["C", 0.5, 1.0, 0.4203], ["C", 0.6667, 0.3333, 0.4203], ["C", 0.8333, 0.6667, 0.4203], ["C", 0.8333, 0.1667, 0.4203], ["Si", 1.0, 0.5, 0.3789], ["Si", 0.1667, 0.8333, 0.3789], ["Si", 0.0, 0.0, 0.3789], ["Si", 0.1667, 0.3333, 0.3789], ["Si", 0.3333, 0.6667, 0.3789], ["Si", 0.3333, 0.1667, 0.3789], ["Si", 0.5, 0.5, 0.3789], ["Si", 0.6667, 0.8333, 0.3789], ["Si", 0.5, 1.0, 0.3789], ["Si", 0.6667, 0.3333, 0.3789], ["Si", 0.8333, 0.6667, 0.3789], ["Si", 0.8333, 0.1667, 0.3789], ["C", 0.1667, 0.6667, 0.3651], ["C", 0.3333, 0.0, 0.3651], ["C", 0.1667, 0.1667, 0.3651], ["C", 0.3333, 0.5, 0.3651], ["C", 0.5, 0.8333, 0.3651], ["C", 0.5, 0.3333, 0.3651], ["C", 0.6667, 0.6667, 0.3651], ["C", 0.8333, 0.0, 0.3651], ["C", 0.6667, 0.1667, 0.3651], ["C", 0.8333, 0.5, 0.3651], ["C", 0.0, 0.8333, 0.3651], ["C", 0.0, 0.3333, 0.3651], ["H", 0.1667, 0.6667, 0.3418], ["H", 0.3333, 0.0, 0.3418], ["H", 0.1667, 0.1667, 0.3418], ["H", 0.3333, 0.5, 0.3418], ["H", 0.5, 0.8333, 0.3418], ["H", 0.5, 0.3333, 0.3418], ["H", 0.6667, 0.6667, 0.3418], ["H", 0.8333, 0.0, 0.3418], ["H", 0.6667, 0.1667, 0.3418], ["H", 0.8333, 0.5, 0.3418], ["H", 0.0, 0.8333, 0.3418], ["H", 0.0, 0.3333, 0.3418], ["Si", 0.0004, 0.5026, 0.0006], ["Si", 0.1725, 0.8346, 0.9984], ["Si", 0.0073, 0.0019, 0.0007], ["Si", 0.1649, 0.3338, 0.9987], ["Si", 0.3368, 0.6675, 0.0], ["Si", 0.3336, 0.1689, 0.001], ["Si", 0.501, 0.5031, 0.0005], ["Si", 0.6743, 0.8395, 0.9991], ["Si", 0.5043, 0.0031, 0.9972], ["Si", 0.6678, 0.3372, 0.0024], ["Si", 0.8381, 0.6716, 0.9973], ["Si", 0.8349, 0.1724, 0.0008], ["C", 0.1705, 0.6692, 0.0136], ["C", 0.337, 0.002, 0.0125], ["C", 0.1694, 0.1704, 0.0142], ["C", 0.3339, 0.5, 0.0135], ["C", 0.5045, 0.837, 0.0126], ["C", 0.5005, 0.3365, 0.0147], ["C", 0.6705, 0.6701, 0.0123], ["C", 0.8381, 0.0043, 0.0137], ["C", 0.6662, 0.1685, 0.0139], ["C", 0.834, 0.5049, 0.0136], ["C", 0.004, 0.8325, 0.013], ["C", 0.0014, 0.3361, 0.0143], ["Si", 0.1675, 0.6674, 0.0547], ["Si", 0.334, 0.9998, 0.0544], ["Si", 0.167, 0.1676, 0.0551], ["Si", 0.3331, 0.4997, 0.0548], ["Si", 0.5009, 0.8343, 0.0543], ["Si", 0.4997, 0.3339, 0.0555], ["Si", 0.6677, 0.6675, 0.0544], ["Si", 0.834, 0.0007, 0.0548], ["Si", 0.6661, 0.1664, 0.055], ["Si", 0.8336, 0.5016, 0.0549], ["Si", 0.0006, 0.8324, 0.0545], ["Si", 0.0005, 0.3337, 0.055], ["C", 0.1667, 0.5, 0.0687], ["C", 0.3333, 0.8333, 0.0687], ["C", 0.1667, 1.0, 0.0687], ["C", 0.3333, 0.3333, 0.0687], ["C", 0.5, 0.6667, 0.0687], ["C", 0.5, 0.1667, 0.0687], ["C", 0.6667, 0.5, 0.0687], ["C", 0.8333, 0.8333, 0.0687], ["C", 0.6667, 1.0, 0.0687], ["C", 0.8333, 0.3333, 0.0687], ["C", 0.0, 0.6667, 0.0687], ["C", 0.0, 0.1667, 0.0687], ["Si", 0.1667, 0.5, 0.1101], ["Si", 0.3333, 0.8333, 0.1101], ["Si", 0.1667, 1.0, 0.1101], ["Si", 0.3333, 0.3333, 0.1101], ["Si", 0.5, 0.6667, 0.1101], ["Si", 0.5, 0.1667, 0.1101], ["Si", 0.6667, 0.5, 0.1101], ["Si", 0.8333, 0.8333, 0.1101], ["Si", 0.6667, 1.0, 0.1101], ["Si", 0.8333, 0.3333, 0.1101], ["Si", 0.0, 0.6667, 0.1101], ["Si", 0.0, 0.1667, 0.1101], ["C", 0.1667, 0.6667, 0.1239], ["C", 0.3333, 0.0, 0.1239], ["C", 0.1667, 0.1667, 0.1239], ["C", 0.3333, 0.5, 0.1239], ["C", 0.5, 0.8333, 0.1239], ["C", 0.5, 0.3333, 0.1239], ["C", 0.6667, 0.6667, 0.1239], ["C", 0.8333, 0.0, 0.1239], ["C", 0.6667, 0.1667, 0.1239], ["C", 0.8333, 0.5, 0.1239], ["C", 0.0, 0.8333, 0.1239], ["C", 0.0, 0.3333, 0.1239], ["Si", 0.1667, 0.6667, 0.1651], ["Si", 0.3333, 0.0, 0.1651], ["Si", 0.1667, 0.1667, 0.1651], ["Si", 0.3333, 0.5, 0.1651], ["Si", 0.5, 0.8333, 0.1651], ["Si", 0.5, 0.3333, 0.1651], ["Si", 0.6667, 0.6667, 0.1651], ["Si", 0.8333, 0.0, 0.1651], ["Si", 0.6667, 0.1667, 0.1651], ["Si", 0.8333, 0.5, 0.1651], ["Si", 0.0, 0.8333, 0.1651], ["Si", 0.0, 0.3333, 0.1651], ["C", 1.0, 0.5, 0.1788], ["C", 0.1667, 0.8333, 0.1788], ["C", 0.0, 0.0, 0.1788], ["C", 0.1667, 0.3333, 0.1788], ["C", 0.3333, 0.6667, 0.1788], ["C", 0.3333, 0.1667, 0.1788], ["C", 0.5, 0.5, 0.1788], ["C", 0.6667, 0.8333, 0.1788], ["C", 0.5, 1.0, 0.1788], ["C", 0.6667, 0.3333, 0.1788], ["C", 0.8333, 0.6667, 0.1788], ["C", 0.8333, 0.1667, 0.1788], ["Si", 1.0, 0.5, 0.2202], ["Si", 0.1667, 0.8333, 0.2202], ["Si", 0.0, 0.0, 0.2202], ["Si", 0.1667, 0.3333, 0.2202], ["Si", 0.3333, 0.6667, 0.2202], ["Si", 0.3333, 0.1667, 0.2202], ["Si", 0.5, 0.5, 0.2202], ["Si", 0.6667, 0.8333, 0.2202], ["Si", 0.5, 1.0, 0.2202], ["Si", 0.6667, 0.3333, 0.2202], ["Si", 0.8333, 0.6667, 0.2202], ["Si", 0.8333, 0.1667, 0.2202], ["C", 0.1667, 0.6667, 0.234], ["C", 0.3333, 0.0, 0.234], ["C", 0.1667, 0.1667, 0.234], ["C", 0.3333, 0.5, 0.234], ["C", 0.5, 0.8333, 0.234], ["C", 0.5, 0.3333, 0.234], ["C", 0.6667, 0.6667, 0.234], ["C", 0.8333, 0.0, 0.234], ["C", 0.6667, 0.1667, 0.234], ["C", 0.8333, 0.5, 0.234], ["C", 0.0, 0.8333, 0.234], ["C", 0.0, 0.3333, 0.234], ["H", 0.1667, 0.6667, 0.2574], ["H", 0.3333, 0.0, 0.2574], ["H", 0.1667, 0.1667, 0.2574], ["H", 0.3333, 0.5, 0.2574], ["H", 0.5, 0.8333, 0.2574], ["H", 0.5, 0.3333, 0.2574], ["H", 0.6667, 0.6667, 0.2574], ["H", 0.8333, 0.0, 0.2574], ["H", 0.6667, 0.1667, 0.2574], ["H", 0.8333, 0.5, 0.2574], ["H", 0.0, 0.8333, 0.2574], ["H", 0.0, 0.3333, 0.2574], ["O", 0.8565, 0.9861, 0.6878], ["Ho", 0.3459, 0.6307, 0.8636], ["O", 0.8242, 0.1754, 0.6378], ["Ho", 0.1272, 0.6888, 0.6626], ["O", 0.2684, 0.0404, 0.7349], ["Ge", 0.315, 0.1851, 0.6718], ["O", 0.4963, 0.8115, 0.8331], ["O", 0.5682, 0.9965, 0.7001], ["O", 0.8255, 0.1757, 0.9652], ["O", 0.9949, 0.5078, 0.9658], ["O", 0.2796, 0.9727, 0.7993], ["O", 0.3425, 0.258, 0.7771], ["Ho", 0.0484, 0.8103, 0.7333], ["O", 0.8457, 0.252, 0.7128], ["O", 0.3383, 0.1769, 0.635], ["O", 0.9397, 0.8899, 0.9078], ["Ho", 0.5152, 0.8157, 0.9331], ["Ho", 0.6789, 0.5254, 0.6619], ["O", 0.6095, 0.8144, 0.739], ["O", 0.1461, 0.4241, 0.6933], ["O", 0.3401, 0.6614, 0.9644], ["O", 0.5356, 0.5255, 0.7505], ["O", 0.0191, 0.0017, 0.9659], ["O", 0.0005, 0.8046, 0.6858], ["O", 0.1342, 0.1103, 0.6833], ["Ho", 0.3847, 0.1608, 0.8803], ["O", 0.6936, 0.7, 0.8081], ["O", 0.7354, 0.5981, 0.9008], ["Ge", 0.4065, 0.9937, 0.7168], ["O", 0.726, 0.462, 0.8333], ["O", 0.5022, 0.5023, 0.634], ["O", 0.0561, 0.6978, 0.7753], ["O", 0.5259, 0.1054, 0.7456], ["O", 0.6871, 0.0196, 0.9115], ["Ho", 0.2353, 0.5973, 0.7248], ["Ge", 0.1272, 0.804, 0.8076], ["O", 0.9134, 0.3392, 0.9143], ["O", 0.3439, 0.1838, 0.9649], ["O", 0.1681, 0.8516, 0.6341], ["Ho", 0.9928, 0.2289, 0.6721], ["O", 0.673, 0.6724, 0.695], ["Ge", 0.8771, 0.7033, 0.9232], ["Ho", 0.8876, 0.0428, 0.9397], ["O", 0.0015, 0.5735, 0.7158], ["O", 0.9693, 0.7856, 0.8222], ["O", 0.9954, 0.5043, 0.6366], ["O", 0.1736, 0.4461, 0.8884], ["Ho", 0.8937, 0.9397, 0.8037], ["O", 0.8426, 0.6759, 0.6344], ["Ho", 0.8065, 0.5809, 0.7902], ["Ho", 0.5062, 0.3199, 0.7346], ["Ho", 0.6095, 0.836, 0.6781], ["O", 0.2921, 0.6312, 0.7722], ["O", 0.4126, 0.3561, 0.6887], ["Ho", 0.332, 0.4989, 0.6627], ["O", 0.1864, 0.8391, 0.9626], ["O", 0.8431, 0.9339, 0.8533], ["O", 0.6583, 0.8192, 0.6349], ["Ge", 0.8363, 0.4112, 0.721], ["O", 0.5165, 0.006, 0.9611], ["O", 0.7275, 0.9753, 0.7852], ["O", 0.6918, 0.3805, 0.6969], ["O", 0.6534, 0.3385, 0.9659], ["Ge", 0.2022, 0.8228, 0.9248], ["O", 0.0572, 0.9798, 0.7698], ["O", 0.2592, 0.8142, 0.7129], ["O", 0.8383, 0.6778, 0.9609], ["O", 0.1641, 0.1019, 0.8576], ["O", 0.2391, 0.4811, 0.823], ["Ho", 0.6895, 0.2079, 0.9307], ["O", 0.3097, 0.6631, 0.6362], ["Ge", 0.4948, 0.3357, 0.9505], ["O", 0.9796, 0.4338, 0.7963], ["O", 0.5015, 0.493, 0.9635], ["Ge", 0.2458, 0.0723, 0.7721], ["Ge", 0.905, 0.2657, 0.8155], ["O", 0.6587, 0.3411, 0.6345], ["Ho", 0.7048, 0.0556, 0.7426], ["O", 0.1851, 0.6972, 0.8268], ["Ge", 0.1676, 0.5627, 0.8011], ["Ho", 0.6624, 0.627, 0.859], ["Ho", 0.1434, 0.5018, 0.9374], ["Ge", 0.6306, 0.2717, 0.8364], ["O", 0.2676, 0.978, 0.9049], ["O", 0.437, 0.4738, 0.8549], ["O", 0.5085, 0.0003, 0.6357], ["Ho", 0.2868, 0.3033, 0.8245], ["O", 0.1564, 0.3236, 0.636], ["O", 0.295, 0.733, 0.9117], ["O", 0.7438, 0.4105, 0.7534], ["O", 0.0115, 0.1865, 0.8096], ["O", 0.8928, 0.2693, 0.8542], ["O", 0.7149, 0.2027, 0.8114], ["Ge", 0.9977, 0.0044, 0.8761], ["Ho", 0.6397, 0.1732, 0.6638], ["O", 0.4483, 0.2277, 0.833], ["O", 0.598, 0.1633, 0.8689], ["Ho", 0.5374, 0.7551, 0.7907], ["O", 0.8263, 0.7273, 0.7501], ["O", 0.4025, 0.6692, 0.6942], ["Ho", 0.6526, 0.971, 0.8641], ["O", 0.417, 0.1113, 0.6873], ["O", 0.5543, 0.7508, 0.8866], ["O", 0.1553, 0.3366, 0.9633], ["O", 0.5228, 0.293, 0.9157], ["Ge", 0.9975, 0.3086, 0.8855], ["O", 0.0271, 0.6849, 0.9145], ["Ge", 0.9763, 0.9382, 0.6703], ["O", 0.9985, 0.1485, 0.8962], ["O", 0.6903, 0.8504, 0.9631], ["O", 0.9897, 0.0016, 0.6348], ["Ge", 0.662, 0.6839, 0.7328]]}, "structure_after_r2scan": {"lattice_angstrom": [[9.228, 5.328, 0.0], [-9.228, 5.328, 0.0], [0.0, 0.0, 45.741]], "sites_fractional": [["Si", 0.9975, 0.5023, 0.6012], ["Si", 0.1672, 0.8367, 0.5996], ["Si", 0.9973, 0.0006, 0.5979], ["Si", 0.1621, 0.3301, 0.6], ["Si", 0.3324, 0.6655, 0.5998], ["Si", 0.3315, 0.1662, 0.5994], ["Si", 0.5035, 0.5018, 0.5997], ["Si", 0.6636, 0.8337, 0.5981], ["Si", 0.4981, 0.9971, 0.5995], ["Si", 0.6642, 0.3321, 0.599], ["Si", 0.8351, 0.6771, 0.5981], ["Si", 0.831, 0.1667, 0.6006], ["C", 0.1653, 0.6673, 0.5864], ["C", 0.3332, 0.0016, 0.5859], ["C", 0.1655, 0.1667, 0.5857], ["C", 0.3324, 0.4975, 0.5869], ["C", 0.4964, 0.8316, 0.585], ["C", 0.4984, 0.3329, 0.5859], ["C", 0.6659, 0.6677, 0.5847], ["C", 0.8319, 0.0022, 0.5854], ["C", 0.666, 0.1665, 0.5859], ["C", 0.8315, 0.5036, 0.5868], ["C", 0.002, 0.8372, 0.5849], ["C", 0.9977, 0.3346, 0.5869], ["Si", 0.1665, 0.6668, 0.5447], ["Si", 0.3333, 0.0002, 0.5444], ["Si", 0.1666, 0.1668, 0.5442], ["Si", 0.3332, 0.4994, 0.5447], ["Si", 0.4989, 0.8328, 0.5441], ["Si", 0.4995, 0.3331, 0.5443], ["Si", 0.6662, 0.6664, 0.5439], ["Si", 0.833, 0.0008, 0.5441], ["Si", 0.6668, 0.1664, 0.5444], ["Si", 0.8331, 0.5007, 0.5446], ["Si", 0.0005, 0.834, 0.5438], ["Si", 0.9994, 0.3336, 0.5448], ["C", 0.1667, 0.5, 0.5304], ["C", 0.3333, 0.8333, 0.5304], ["C", 0.1667, 1.0, 0.5304], ["C", 0.3333, 0.3333, 0.5304], ["C", 0.5, 0.6667, 0.5304], ["C", 0.5, 0.1667, 0.5304], ["C", 0.6667, 0.5, 0.5304], ["C", 0.8333, 0.8333, 0.5304], ["C", 0.6667, 1.0, 0.5304], ["C", 0.8333, 0.3333, 0.5304], ["C", 0.0, 0.6667, 0.5304], ["C", 0.0, 0.1667, 0.5304], ["Si", 0.1667, 0.5, 0.489], ["Si", 0.3333, 0.8333, 0.489], ["Si", 0.1667, 1.0, 0.489], ["Si", 0.3333, 0.3333, 0.489], ["Si", 0.5, 0.6667, 0.489], ["Si", 0.5, 0.1667, 0.489], ["Si", 0.6667, 0.5, 0.489], ["Si", 0.8333, 0.8333, 0.489], ["Si", 0.6667, 1.0, 0.489], ["Si", 0.8333, 0.3333, 0.489], ["Si", 0.0, 0.6667, 0.489], ["Si", 0.0, 0.1667, 0.489], ["C", 0.1667, 0.6667, 0.4752], ["C", 0.3333, 0.0, 0.4752], ["C", 0.1667, 0.1667, 0.4752], ["C", 0.3333, 0.5, 0.4752], ["C", 0.5, 0.8333, 0.4752], ["C", 0.5, 0.3333, 0.4752], ["C", 0.6667, 0.6667, 0.4752], ["C", 0.8333, 0.0, 0.4752], ["C", 0.6667, 0.1667, 0.4752], ["C", 0.8333, 0.5, 0.4752], ["C", 0.0, 0.8333, 0.4752], ["C", 0.0, 0.3333, 0.4752], ["Si", 0.1667, 0.6667, 0.434], ["Si", 0.3333, 0.0, 0.434], ["Si", 0.1667, 0.1667, 0.434], ["Si", 0.3333, 0.5, 0.434], ["Si", 0.5, 0.8333, 0.434], ["Si", 0.5, 0.3333, 0.434], ["Si", 0.6667, 0.6667, 0.434], ["Si", 0.8333, 0.0, 0.434], ["Si", 0.6667, 0.1667, 0.434], ["Si", 0.8333, 0.5, 0.434], ["Si", 0.0, 0.8333, 0.434], ["Si", 0.0, 0.3333, 0.434], ["C", 1.0, 0.5, 0.4203], ["C", 0.1667, 0.8333, 0.4203], ["C", 0.0, 0.0, 0.4203], ["C", 0.1667, 0.3333, 0.4203], ["C", 0.3333, 0.6667, 0.4203], ["C", 0.3333, 0.1667, 0.4203], ["C", 0.5, 0.5, 0.4203], ["C", 0.6667, 0.8333, 0.4203], ["C", 0.5, 1.0, 0.4203], ["C", 0.6667, 0.3333, 0.4203], ["C", 0.8333, 0.6667, 0.4203], ["C", 0.8333, 0.1667, 0.4203], ["Si", 1.0, 0.5, 0.3789], ["Si", 0.1667, 0.8333, 0.3789], ["Si", 0.0, 0.0, 0.3789], ["Si", 0.1667, 0.3333, 0.3789], ["Si", 0.3333, 0.6667, 0.3789], ["Si", 0.3333, 0.1667, 0.3789], ["Si", 0.5, 0.5, 0.3789], ["Si", 0.6667, 0.8333, 0.3789], ["Si", 0.5, 1.0, 0.3789], ["Si", 0.6667, 0.3333, 0.3789], ["Si", 0.8333, 0.6667, 0.3789], ["Si", 0.8333, 0.1667, 0.3789], ["C", 0.1667, 0.6667, 0.3651], ["C", 0.3333, 0.0, 0.3651], ["C", 0.1667, 0.1667, 0.3651], ["C", 0.3333, 0.5, 0.3651], ["C", 0.5, 0.8333, 0.3651], ["C", 0.5, 0.3333, 0.3651], ["C", 0.6667, 0.6667, 0.3651], ["C", 0.8333, 0.0, 0.3651], ["C", 0.6667, 0.1667, 0.3651], ["C", 0.8333, 0.5, 0.3651], ["C", 0.0, 0.8333, 0.3651], ["C", 0.0, 0.3333, 0.3651], ["H", 0.1667, 0.6667, 0.3418], ["H", 0.3333, 0.0, 0.3418], ["H", 0.1667, 0.1667, 0.3418], ["H", 0.3333, 0.5, 0.3418], ["H", 0.5, 0.8333, 0.3418], ["H", 0.5, 0.3333, 0.3418], ["H", 0.6667, 0.6667, 0.3418], ["H", 0.8333, 0.0, 0.3418], ["H", 0.6667, 0.1667, 0.3418], ["H", 0.8333, 0.5, 0.3418], ["H", 0.0, 0.8333, 0.3418], ["H", 0.0, 0.3333, 0.3418], ["Si", 0.0005, 0.5004, 0.0001], ["Si", 0.1713, 0.8318, 0.9984], ["Si", 0.0058, 0.0006, 0.0004], ["Si", 0.1651, 0.3305, 0.9992], ["Si", 0.334, 0.6631, 0.0005], ["Si", 0.3326, 0.1659, 0.0009], ["Si", 0.5004, 0.5003, 0.0004], ["Si", 0.6738, 0.837, 0.9992], ["Si", 0.503, 0.9999, 0.9976], ["Si", 0.6679, 0.3343, 0.0023], ["Si", 0.8374, 0.6692, 0.9972], ["Si", 0.8347, 0.1696, 0.0007], ["C", 0.169, 0.6669, 0.0137], ["C", 0.3359, 0.9995, 0.0124], ["C", 0.1688, 0.1673, 0.0142], ["C", 0.3339, 0.4973, 0.0137], ["C", 0.5032, 0.8336, 0.0125], ["C", 0.5005, 0.334, 0.0144], ["C", 0.67, 0.6676, 0.0121], ["C", 0.8372, 0.0023, 0.0137], ["C", 0.6663, 0.1663, 0.0137], ["C", 0.8341, 0.5028, 0.0131], ["C", 0.0032, 0.8311, 0.0125], ["C", 0.0009, 0.334, 0.0141], ["Si", 0.167, 0.6669, 0.0548], ["Si", 0.3337, 0.9994, 0.0544], ["Si", 0.1668, 0.167, 0.0551], ["Si", 0.3331, 0.4991, 0.0549], ["Si", 0.5006, 0.8337, 0.0544], ["Si", 0.4996, 0.3335, 0.0555], ["Si", 0.6675, 0.6669, 0.0544], ["Si", 0.834, 0.0005, 0.0549], ["Si", 0.6661, 0.166, 0.055], ["Si", 0.8337, 0.5013, 0.0548], ["Si", 0.0004, 0.8321, 0.0543], ["Si", 0.0003, 0.3333, 0.0549], ["C", 0.1667, 0.5, 0.0687], ["C", 0.3333, 0.8333, 0.0687], ["C", 0.1667, 1.0, 0.0687], ["C", 0.3333, 0.3333, 0.0687], ["C", 0.5, 0.6667, 0.0687], ["C", 0.5, 0.1667, 0.0687], ["C", 0.6667, 0.5, 0.0687], ["C", 0.8333, 0.8333, 0.0687], ["C", 0.6667, 1.0, 0.0687], ["C", 0.8333, 0.3333, 0.0687], ["C", 0.0, 0.6667, 0.0687], ["C", 0.0, 0.1667, 0.0687], ["Si", 0.1667, 0.5, 0.1101], ["Si", 0.3333, 0.8333, 0.1101], ["Si", 0.1667, 1.0, 0.1101], ["Si", 0.3333, 0.3333, 0.1101], ["Si", 0.5, 0.6667, 0.1101], ["Si", 0.5, 0.1667, 0.1101], ["Si", 0.6667, 0.5, 0.1101], ["Si", 0.8333, 0.8333, 0.1101], ["Si", 0.6667, 1.0, 0.1101], ["Si", 0.8333, 0.3333, 0.1101], ["Si", 0.0, 0.6667, 0.1101], ["Si", 0.0, 0.1667, 0.1101], ["C", 0.1667, 0.6667, 0.1239], ["C", 0.3333, 0.0, 0.1239], ["C", 0.1667, 0.1667, 0.1239], ["C", 0.3333, 0.5, 0.1239], ["C", 0.5, 0.8333, 0.1239], ["C", 0.5, 0.3333, 0.1239], ["C", 0.6667, 0.6667, 0.1239], ["C", 0.8333, 0.0, 0.1239], ["C", 0.6667, 0.1667, 0.1239], ["C", 0.8333, 0.5, 0.1239], ["C", 0.0, 0.8333, 0.1239], ["C", 0.0, 0.3333, 0.1239], ["Si", 0.1667, 0.6667, 0.1651], ["Si", 0.3333, 0.0, 0.1651], ["Si", 0.1667, 0.1667, 0.1651], ["Si", 0.3333, 0.5, 0.1651], ["Si", 0.5, 0.8333, 0.1651], ["Si", 0.5, 0.3333, 0.1651], ["Si", 0.6667, 0.6667, 0.1651], ["Si", 0.8333, 0.0, 0.1651], ["Si", 0.6667, 0.1667, 0.1651], ["Si", 0.8333, 0.5, 0.1651], ["Si", 0.0, 0.8333, 0.1651], ["Si", 0.0, 0.3333, 0.1651], ["C", 1.0, 0.5, 0.1788], ["C", 0.1667, 0.8333, 0.1788], ["C", 0.0, 0.0, 0.1788], ["C", 0.1667, 0.3333, 0.1788], ["C", 0.3333, 0.6667, 0.1788], ["C", 0.3333, 0.1667, 0.1788], ["C", 0.5, 0.5, 0.1788], ["C", 0.6667, 0.8333, 0.1788], ["C", 0.5, 1.0, 0.1788], ["C", 0.6667, 0.3333, 0.1788], ["C", 0.8333, 0.6667, 0.1788], ["C", 0.8333, 0.1667, 0.1788], ["Si", 1.0, 0.5, 0.2202], ["Si", 0.1667, 0.8333, 0.2202], ["Si", 0.0, 0.0, 0.2202], ["Si", 0.1667, 0.3333, 0.2202], ["Si", 0.3333, 0.6667, 0.2202], ["Si", 0.3333, 0.1667, 0.2202], ["Si", 0.5, 0.5, 0.2202], ["Si", 0.6667, 0.8333, 0.2202], ["Si", 0.5, 1.0, 0.2202], ["Si", 0.6667, 0.3333, 0.2202], ["Si", 0.8333, 0.6667, 0.2202], ["Si", 0.8333, 0.1667, 0.2202], ["C", 0.1667, 0.6667, 0.234], ["C", 0.3333, 0.0, 0.234], ["C", 0.1667, 0.1667, 0.234], ["C", 0.3333, 0.5, 0.234], ["C", 0.5, 0.8333, 0.234], ["C", 0.5, 0.3333, 0.234], ["C", 0.6667, 0.6667, 0.234], ["C", 0.8333, 0.0, 0.234], ["C", 0.6667, 0.1667, 0.234], ["C", 0.8333, 0.5, 0.234], ["C", 0.0, 0.8333, 0.234], ["C", 0.0, 0.3333, 0.234], ["H", 0.1667, 0.6667, 0.2574], ["H", 0.3333, 0.0, 0.2574], ["H", 0.1667, 0.1667, 0.2574], ["H", 0.3333, 0.5, 0.2574], ["H", 0.5, 0.8333, 0.2574], ["H", 0.5, 0.3333, 0.2574], ["H", 0.6667, 0.6667, 0.2574], ["H", 0.8333, 0.0, 0.2574], ["H", 0.6667, 0.1667, 0.2574], ["H", 0.8333, 0.5, 0.2574], ["H", 0.0, 0.8333, 0.2574], ["H", 0.0, 0.3333, 0.2574], ["O", 0.8299, 0.9216, 0.6831], ["Ho", 0.3583, 0.5942, 0.8656], ["O", 0.8274, 0.1676, 0.6375], ["Ho", 0.1622, 0.6794, 0.6617], ["O", 0.267, 0.0207, 0.7347], ["Ge", 0.2924, 0.1309, 0.6723], ["O", 0.4977, 0.7795, 0.835], ["O", 0.5505, 0.9492, 0.6971], ["O", 0.825, 0.17, 0.9647], ["O", 0.9978, 0.5033, 0.9651], ["O", 0.246, 0.9283, 0.7969], ["O", 0.3214, 0.2209, 0.7794], ["Ho", 0.0337, 0.7928, 0.7282], ["O", 0.8199, 0.2035, 0.7084], ["O", 0.3328, 0.1737, 0.6358], ["O", 0.9468, 0.891, 0.9093], ["Ho", 0.5066, 0.8041, 0.9353], ["Ho", 0.7092, 0.5186, 0.6617], ["O", 0.5781, 0.7617, 0.7374], ["O", 0.1363, 0.3538, 0.6965], ["O", 0.3327, 0.6515, 0.9649], ["O", 0.5423, 0.4766, 0.7508], ["O", 0.0129, 0.0024, 0.9654], ["O", 0.9539, 0.7331, 0.6833], ["O", 0.1104, 0.0304, 0.6827], ["Ho", 0.3917, 0.1445, 0.8818], ["O", 0.6758, 0.6666, 0.8045], ["O", 0.7478, 0.5995, 0.8978], ["Ge", 0.3952, 0.9508, 0.7152], ["O", 0.7163, 0.4301, 0.8285], ["O", 0.5194, 0.5054, 0.6361], ["O", 0.0264, 0.6612, 0.7682], ["O", 0.5162, 0.0537, 0.744], ["O", 0.6724, 0.0015, 0.913], ["Ho", 0.1969, 0.5413, 0.7239], ["Ge", 0.0976, 0.7518, 0.8016], ["O", 0.9108, 0.3211, 0.9134], ["O", 0.3437, 0.1798, 0.9647], ["O", 0.1644, 0.8412, 0.6355], ["Ho", 0.9842, 0.1702, 0.67], ["O", 0.6118, 0.6078, 0.6922], ["Ge", 0.8791, 0.6993, 0.923], ["Ho", 0.8784, 0.0339, 0.9388], ["O", 0.9869, 0.5239, 0.7128], ["O", 0.9404, 0.7346, 0.8166], ["O", 0.9954, 0.5118, 0.637], ["O", 0.1777, 0.4098, 0.8898], ["Ho", 0.875, 0.902, 0.8022], ["O", 0.8413, 0.7064, 0.6345], ["Ho", 0.7768, 0.5461, 0.7827], ["Ho", 0.4893, 0.2681, 0.7323], ["Ho", 0.5737, 0.7857, 0.6736], ["O", 0.2869, 0.5959, 0.7694], ["O", 0.3779, 0.2968, 0.6918], ["Ho", 0.3265, 0.449, 0.6659], ["O", 0.1835, 0.8321, 0.9624], ["O", 0.8331, 0.8766, 0.8525], ["O", 0.6614, 0.8312, 0.6329], ["Ge", 0.8214, 0.3668, 0.7189], ["O", 0.5153, 0.0002, 0.9614], ["O", 0.7144, 0.9383, 0.7818], ["O", 0.678, 0.3493, 0.6957], ["O", 0.6527, 0.3314, 0.9656], ["Ge", 0.204, 0.8051, 0.9255], ["O", 0.0333, 0.9504, 0.7664], ["O", 0.235, 0.7811, 0.7121], ["O", 0.8362, 0.6731, 0.9603], ["O", 0.1641, 0.0837, 0.8608], ["O", 0.2573, 0.4582, 0.8217], ["Ho", 0.6843, 0.1947, 0.9315], ["O", 0.327, 0.6551, 0.6359], ["Ge", 0.4954, 0.3309, 0.9507], ["O", 0.9922, 0.3801, 0.789], ["O", 0.5019, 0.4887, 0.9632], ["Ge", 0.2213, 0.0389, 0.7711], ["Ge", 0.9077, 0.2423, 0.8161], ["O", 0.6624, 0.3294, 0.6353], ["Ho", 0.6912, 0.0058, 0.7382], ["O", 0.1634, 0.6527, 0.8207], ["Ge", 0.1689, 0.5186, 0.7989], ["Ho", 0.6805, 0.5966, 0.854], ["Ho", 0.1412, 0.4842, 0.9378], ["Ge", 0.6304, 0.2428, 0.8365], ["O", 0.2943, 0.9628, 0.906], ["O", 0.4488, 0.4476, 0.8553], ["O", 0.5012, 0.9939, 0.6348], ["Ho", 0.2905, 0.2718, 0.8262], ["O", 0.1517, 0.314, 0.6362], ["O", 0.2858, 0.7046, 0.9126], ["O", 0.7316, 0.3602, 0.7518], ["O", 0.9903, 0.1375, 0.8161], ["O", 0.9401, 0.3343, 0.8498], ["O", 0.7165, 0.1661, 0.8145], ["Ge", 0.9881, 0.9819, 0.875], ["Ho", 0.6421, 0.1529, 0.6635], ["O", 0.4453, 0.1905, 0.8333], ["O", 0.6099, 0.1524, 0.8705], ["Ho", 0.5227, 0.7293, 0.791], ["O", 0.8092, 0.6946, 0.7437], ["O", 0.3491, 0.6315, 0.6902], ["Ho", 0.6535, 0.9339, 0.8676], ["O", 0.411, 0.0736, 0.6865], ["O", 0.5481, 0.7322, 0.8904], ["O", 0.1572, 0.3294, 0.9638], ["O", 0.5227, 0.2889, 0.9156], ["Ge", 0.9944, 0.3004, 0.8833], ["O", 0.0283, 0.6828, 0.9131], ["Ge", 0.9414, 0.8672, 0.6621], ["O", 0.9387, 0.1113, 0.8871], ["O", 0.69, 0.848, 0.9631], ["O", 0.9937, 0.0031, 0.6342], ["Ge", 0.635, 0.6365, 0.7301]]}, "definitions": "The barrier for holes is the channel's valence edge less the insulator's, and that for electrons is the insulator's conduction edge less the channel's. By our own rule, the glass's valence edge passes over one filled level for every 20 anions, which in oxides usually puts it 0.2 to 0.7 eV under the highest, and with nitrogen can put it further. Its conduction edge passes over up to as many empty levels that are spread over fewer than ten atoms.", "run_times": ["r²SCAN and HSE06 on the channel's crystal in our DFT code (8 atoms): 8 s on 16 vCPUs (Intel Xeon).", "melt, quench and vibrations of the glass with PET-MAD, 6 runs (108 atoms): 1,065 to 2,475 s each on 4 vCPUs (AMD EPYC, Intel Xeon).", "r²SCAN relaxation of the glass in our DFT code, 6 runs (108 atoms): 215 to 814 s each on 16 vCPUs (Intel Xeon).", "levels of the glass in our DFT code, once with HSE06 and twice with dielectric-dependent PBE0, 6 runs (108 atoms): 336 to 1,143 s each on 16 vCPUs (AMD EPYC, Intel Xeon).", "melt and quench of the insulator on the channel with PET-MAD, 10 runs (280 atoms): 883 to 1,682 s each on 16 vCPUs (AMD EPYC, Intel Xeon).", "r²SCAN relaxation of the stack in our DFT code, 10 runs (376 atoms): 383 to 910 s each on 16 vCPUs (Intel Xeon)."]}